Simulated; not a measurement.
{"formula": "RbMnAsO", "space_group": "Pmc2_1", "property": "effective masses", "method": {"name": "r²SCAN without spin–orbit coupling or phonons, as the bare bands' conductivity masses, averaged over each edge's carriers at 300 K", "program": "The DFT code and BoltzTraP2 26.3.1", "known_error": "We have no test on magnets, whose masses depend strongly on the functional."}, "notes": ["A carrier's mass is the harmonic mean over directions.", "The distance to the next band is the least at one k-point, among the states within 0.1 eV of the edge.", "The moments are held in their order, which a real crystal may have lost at 300 K. Another order, even of nearly the same energy, can halve or double a heavy mass.", "The remaining notes are on the crystal's structure and ground state.", "r²SCAN can choose the wrong magnetic order, or give one to a crystal that really has none."], "caution": "Some of these results are doubtful; see the notes after them.", "structure": {"cell": {"a": 3.245, "b": 6.677, "c": 8.215}, "sites": [["Rb", "2a", 0, 0.1368, 0], ["Mn", "2b", 0.5, 0.3404, 0.365], ["As", "2b", 0.5, 0.3868, 0.6605], ["O", "2a", 0, 0.2186, 0.3298]], "relaxed_in": "r²SCAN", "starting_structure": "a calculated one from the Open Quantum Materials Database"}, "values": {"electron_mass_mₑ": 0.55, "electron_masses_by_direction_mₑ": {"along c": 0.21, "along a": 2.1, "along b": 3.7}, "electron_density_of_states_mass_mₑ": 2.3, "effective_density_of_conduction_states_at_300_K_per_cm3": 8.9e+19, "distance_to_the_next_conduction_band_of_its_spin_eV": 0.02, "hole_mass_mₑ": 0.77, "hole_masses_by_direction_mₑ": {"along c": 0.28, "along a": 5.5, "along b": 6.6}, "hole_density_of_states_mass_mₑ": 3.6, "effective_density_of_valence_states_at_300_K_per_cm3": 1.7e+20, "distance_to_the_next_valence_band_of_its_spin_eV": 0.07}, "ground_state": {"method": "r²SCAN", "program": "dft", "energy_above_hull_meV_per_atom": 222, "magnetic_order": "antiferromagnetic"}, "notes_on_the_results": {"notes": ["The gap of these bands, 0.38 eV, is well under HSE06's, 0.64, but HSE06 can overstate the gaps of such compounds, so either may be the nearer.", "The real crystal may be a metal, without these band edges.", "The magnetic cell is twice as large as the crystal's primitive cell. That folds the bands, so the next band can be the same one, brought from another wavevector.", "The remaining notes are on the crystal's structure and ground state.", "Without a U, the gap in r²SCAN of a compound with moments on an open d shell can be several times too narrow."]}, "run_times": {"this_property": ["r²SCAN single point with band energies, 7 runs (16 atoms, 120 k-points, spin-polarised): from 13 s (bands at 2 k-points) to 4.6 min (bands at 320 k-points) on 16 vCPUs, summing to 12 min.", "BoltzTraP2, band interpolation and Boltzmann transport (16 atoms, 12 bands, 744 irreducible k-points): 26 s on 4 vCPUs (Intel Xeon).", "Together these used 3.1 vCPU-hours."]}}